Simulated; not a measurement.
{"material": "amorphous Si₀.₉Hf₀.₁O₂ on monolayer MoTe₂", "family": "amorphous insulators on monolayer channels", "design": {"channel": "MoTe2", "host": "Si", "guest": "Hf", "share": 0.1, "nitrogen": 0}, "what": "one cell of amorphous Si₀.₉Hf₀.₁O₂", "formula": "Hf4O76Si34", "method": "Quenched from the melt with the learned potential PET-MAD, which also gave the vibrations, and relaxed with its cell in r²SCAN (our DFT code). The gap with vibrations is from one snapshot, so its difference from the gap at rest is noisy. A gap is at Γ. It passes over one filled level for every 20 anions, and up to as many empty ones that are spread over fewer than ten atoms. The optical permittivity is from r²SCAN in VASP.", "check_against_measurements": {"summary": "This method failed its check, against 20 barriers for holes by photoemission on MoS₂ and WS₂ of one or more layers. A change of insulator was 1.31 eV off (root mean square), where 0.5 was allowed and predicting no change gives 1.28. The values were 1.0 eV off, and the worst, one each of TiO₂ and ZnO, 2.5 eV. Three changes of channel on silica were 0.95 eV off, against 0.57. Six conduction edges by internal photoemission were from 0.4 eV too low to 1.4 eV too high. These figures are from before hydrogen was tethered to the anions in the melt. The channel's gap, which the barrier for electrons subtracts, is unchecked, as are the density, the permittivity and the bonds.", "properties": {}}, "caveats": ["By our own rule, a cell is partly crystallised if its cations' strongest Bragg peak is over half a perfect crystal's. Glassy ones have 0.15 to 0.4 of it, and some lie between.", "The hybrid's gaps of these glasses can miss those of real films by about 2 eV either way. Silica's is 9.9 eV against a measured 8.9 (Afanas'ev and Stesmans, 2000)."], "quench_ps": 13.8, "partly_crystallised": false, "density_g_cm3": 2.808, "optical_permittivity_zz": 2.258, "gap_ev": {"r2scan": 5.839, "hse06": 6.954, "dielectric_dependent_pbe0": 9.696, "dielectric_dependent_pbe0_with_vibrations": 9.362}, "cations": {"Hf": {"anions_around": 4.75, "median_bond_angstrom": 1.959}, "Si": {"anions_around": 4.0, "median_bond_angstrom": 1.623}}, "largest_force_left_ev_angstrom": 0.022, "structure_from_learned_potential": {"lattice_angstrom": [[11.974, 0.0, 0.0], [0.0, 11.974, 0.0], [0.0, 0.0, 11.974]], "sites_fractional": [["O", 0.7672, 0.8287, 0.2223], ["Hf", 0.0031, 0.0476, 0.0357], ["O", 0.386, 0.9831, 0.0887], ["O", 0.1368, 0.1952, 0.6027], ["Si", 0.5218, 0.0848, 0.8663], ["O", 0.579, 0.8724, 0.1299], ["O", 0.568, 0.6662, 0.5787], ["O", 0.5954, 0.685, 0.2349], ["Si", 0.2722, 0.7335, 0.2107], ["O", 0.9623, 0.3839, 0.2018], ["O", 0.9874, 0.8734, 0.2558], ["Si", 0.4027, 0.3872, 0.2171], ["O", 0.3059, 0.3309, 0.5512], ["Si", 0.2683, 0.8608, 0.6092], ["O", 0.0457, 0.9993, 0.6582], ["O", 0.3847, 0.7967, 0.5816], ["Si", 0.9697, 0.7951, 0.9042], ["Si", 0.2816, 0.4071, 0.012], ["O", 0.1702, 0.1044, 0.7994], ["Si", 0.4888, 0.5275, 0.9531], ["O", 0.9655, 0.1833, 0.7396], ["O", 0.101, 0.4829, 0.3352], ["O", 0.2799, 0.1587, 0.4249], ["O", 0.547, 0.1939, 0.9438], ["O", 0.2242, 0.6378, 0.5319], ["Si", 0.0212, 0.371, 0.3255], ["O", 0.7235, 0.538, 0.8951], ["O", 0.793, 0.2962, 0.8277], ["Si", 0.8882, 0.7258, 0.5263], ["O", 0.3904, 0.087, 0.8329], ["O", 0.5436, 0.5633, 0.0683], ["Si", 0.8637, 0.8465, 0.312], ["O", 0.1104, 0.5439, 0.7743], ["O", 0.7729, 0.7203, 0.5963], ["O", 0.3749, 0.3229, 0.3296], ["O", 0.1034, 0.2614, 0.3293], ["O", 0.4917, 0.2388, 0.4888], ["Si", 0.6939, 0.6105, 0.5802], ["Si", 0.1756, 0.1427, 0.3392], ["O", 0.7724, 0.4687, 0.2714], ["O", 0.1979, 0.3458, 0.7512], ["Si", 0.2105, 0.7908, 0.8323], ["Si", 0.9421, 0.9136, 0.6685], ["O", 0.1709, 0.6448, 0.1873], ["Hf", 0.6737, 0.0175, 0.6288], ["Si", 0.078, 0.1223, 0.6996], ["O", 0.1855, 0.7954, 0.6983], ["O", 0.3015, 0.731, 0.3429], ["O", 0.9443, 0.1764, 0.9521], ["O", 0.715, 0.7088, 0.0471], ["O", 0.5987, 0.0792, 0.7586], ["Si", 0.4809, 0.2964, 0.9944], ["O", 0.9917, 0.3712, 0.843], ["O", 0.5084, 0.6132, 0.8533], ["Si", 0.4892, 0.9096, 0.0375], ["Si", 0.9203, 0.2562, 0.8452], ["O", 0.539, 0.4022, 0.9183], ["O", 0.9527, 0.6017, 0.2297], ["O", 0.9591, 0.8339, 0.562], ["Si", 0.3656, 0.2619, 0.4502], ["Si", 0.4461, 0.7339, 0.8526], ["O", 0.2597, 0.9132, 0.8658], ["Si", 0.5152, 0.7863, 0.6167], ["Si", 0.9787, 0.0049, 0.3009], ["O", 0.0884, 0.6996, 0.3771], ["O", 0.3143, 0.7053, 0.8405], ["O", 0.2861, 0.4032, 0.1473], ["O", 0.2007, 0.856, 0.4927], ["O", 0.9119, 0.3845, 0.4122], ["O", 0.2953, 0.983, 0.6616], ["O", 0.3485, 0.2964, 0.9664], ["O", 0.0798, 0.0528, 0.3766], ["Si", 0.6663, 0.772, 0.1562], ["Si", 0.4937, 0.613, 0.1839], ["O", 0.7422, 0.547, 0.4689], ["O", 0.9481, 0.9019, 0.985], ["O", 0.958, 0.6153, 0.5557], ["O", 0.8949, 0.6866, 0.9316], ["O", 0.6886, 0.3417, 0.4429], ["Si", 0.0778, 0.6057, 0.2795], ["O", 0.5543, 0.9835, 0.9469], ["Si", 0.618, 0.2683, 0.5351], ["Hf", 0.681, 0.4099, 0.7894], ["O", 0.3565, 0.5117, 0.9706], ["Si", 0.7903, 0.614, 0.9819], ["O", 0.857, 0.7438, 0.3965], ["Si", 0.8792, 0.4924, 0.1904], ["O", 0.4549, 0.798, 0.9698], ["O", 0.1641, 0.0231, 0.0437], ["O", 0.4559, 0.5057, 0.2561], ["O", 0.1036, 0.4112, 0.5672], ["Si", 0.1153, 0.4219, 0.8311], ["O", 0.2382, 0.0851, 0.2308], ["O", 0.9458, 0.8363, 0.7784], ["Si", 0.2796, 0.0245, 0.7913], ["O", 0.2363, 0.8592, 0.1754], ["O", 0.8252, 0.978, 0.6667], ["O", 0.839, 0.5202, 0.0676], ["O", 0.4893, 0.3246, 0.1276], ["Si", 0.2571, 0.9882, 0.1354], ["O", 0.6791, 0.1478, 0.5363], ["O", 0.8611, 0.9749, 0.3676], ["Hf", 0.1005, 0.5666, 0.6109], ["O", 0.161, 0.4185, 0.9588], ["O", 0.9651, 0.0818, 0.1905], ["Si", 0.7802, 0.4333, 0.4034], ["O", 0.5072, 0.8009, 0.7535], ["O", 0.7092, 0.5236, 0.679], ["O", 0.3863, 0.6904, 0.1536], ["Si", 0.1883, 0.3195, 0.617], ["O", 0.5862, 0.8908, 0.5715], ["O", 0.103, 0.7612, 0.9064], ["Si", 0.2059, 0.7319, 0.4374], ["O", 0.6128, 0.3238, 0.6582]]}, "structure_after_r2scan": {"lattice_angstrom": [[11.783, 0.188, 0.242], [0.188, 11.827, -0.238], [0.242, -0.238, 12.254]], "sites_fractional": [["O", 0.7562, 0.8375, 0.2348], ["Hf", 0.9951, 0.0545, 0.0345], ["O", 0.3827, 0.9745, 0.0716], ["O", 0.1443, 0.1873, 0.6121], ["Si", 0.521, 0.0771, 0.8694], ["O", 0.5776, 0.8737, 0.1223], ["O", 0.5719, 0.6584, 0.5755], ["O", 0.5901, 0.6909, 0.2361], ["Si", 0.2674, 0.7401, 0.2108], ["O", 0.9737, 0.3844, 0.1953], ["O", 0.9821, 0.8723, 0.2509], ["Si", 0.3915, 0.3938, 0.2185], ["O", 0.3053, 0.328, 0.5527], ["Si", 0.2676, 0.8559, 0.6126], ["O", 0.0479, 0.9943, 0.6708], ["O", 0.387, 0.7894, 0.581], ["Si", 0.968, 0.7945, 0.9026], ["Si", 0.2765, 0.4159, 0.0175], ["O", 0.1665, 0.1036, 0.8087], ["Si", 0.4936, 0.5226, 0.9599], ["O", 0.966, 0.1894, 0.7454], ["O", 0.1029, 0.4876, 0.331], ["O", 0.2848, 0.1591, 0.4151], ["O", 0.5419, 0.1793, 0.958], ["O", 0.219, 0.6335, 0.5213], ["Si", 0.0281, 0.3735, 0.3162], ["O", 0.7285, 0.5381, 0.8986], ["O", 0.7876, 0.3037, 0.8277], ["Si", 0.8905, 0.729, 0.5228], ["O", 0.3885, 0.0827, 0.8387], ["O", 0.5511, 0.5647, 0.0685], ["Si", 0.8585, 0.8532, 0.3154], ["O", 0.1029, 0.5492, 0.7731], ["O", 0.7743, 0.7227, 0.5966], ["O", 0.3677, 0.3339, 0.3311], ["O", 0.112, 0.2632, 0.3211], ["O", 0.4957, 0.2457, 0.477], ["Si", 0.7023, 0.6083, 0.5809], ["Si", 0.1827, 0.1426, 0.3305], ["O", 0.7749, 0.4639, 0.2693], ["O", 0.1967, 0.3477, 0.7538], ["Si", 0.2132, 0.7837, 0.8304], ["Si", 0.9428, 0.9101, 0.676], ["O", 0.1695, 0.6483, 0.1878], ["Hf", 0.6738, 0.0186, 0.6305], ["Si", 0.0804, 0.1202, 0.7079], ["O", 0.1879, 0.7868, 0.7004], ["O", 0.2959, 0.7385, 0.3393], ["O", 0.9354, 0.1848, 0.9552], ["O", 0.7243, 0.7082, 0.0579], ["O", 0.5982, 0.0854, 0.7609], ["Si", 0.4777, 0.2927, 0.9998], ["O", 0.9891, 0.3785, 0.8552], ["O", 0.5131, 0.5913, 0.8501], ["Si", 0.4927, 0.8982, 0.0261], ["Si", 0.9165, 0.2644, 0.8515], ["O", 0.5424, 0.3925, 0.9253], ["O", 0.9494, 0.6037, 0.2318], ["O", 0.9626, 0.8335, 0.5653], ["Si", 0.3663, 0.2656, 0.4441], ["Si", 0.4508, 0.7172, 0.8476], ["O", 0.2628, 0.9065, 0.8644], ["Si", 0.517, 0.781, 0.6173], ["Si", 0.9774, 0.0075, 0.2958], ["O", 0.0826, 0.7078, 0.3767], ["O", 0.3173, 0.6928, 0.8367], ["O", 0.2746, 0.4088, 0.1504], ["O", 0.1983, 0.8557, 0.5022], ["O", 0.9171, 0.3806, 0.4029], ["O", 0.295, 0.9784, 0.6682], ["O", 0.3451, 0.3003, 0.9698], ["O", 0.0849, 0.0524, 0.3619], ["Si", 0.6648, 0.7762, 0.1619], ["Si", 0.4919, 0.6179, 0.1822], ["O", 0.7492, 0.544, 0.468], ["O", 0.9422, 0.9082, 0.9801], ["O", 0.9615, 0.614, 0.5447], ["O", 0.8994, 0.6836, 0.9319], ["O", 0.6953, 0.3365, 0.4391], ["Si", 0.0751, 0.6106, 0.2795], ["O", 0.5572, 0.966, 0.9319], ["Si", 0.6191, 0.2708, 0.5308], ["Hf", 0.6782, 0.419, 0.7852], ["O", 0.3595, 0.5176, 0.9865], ["Si", 0.7973, 0.6102, 0.9852], ["O", 0.8536, 0.7544, 0.4004], ["Si", 0.8827, 0.4914, 0.1877], ["O", 0.4639, 0.7798, 0.9644], ["O", 0.1581, 0.0246, 0.0429], ["O", 0.4457, 0.5144, 0.2511], ["O", 0.0999, 0.4074, 0.5752], ["Si", 0.1122, 0.4309, 0.8346], ["O", 0.2482, 0.0906, 0.2193], ["O", 0.9454, 0.8282, 0.7783], ["Si", 0.279, 0.0204, 0.797], ["O", 0.2288, 0.8652, 0.1754], ["O", 0.8237, 0.9786, 0.677], ["O", 0.8469, 0.5163, 0.067], ["O", 0.482, 0.325, 0.1298], ["Si", 0.2547, 0.9881, 0.1263], ["O", 0.6771, 0.1452, 0.5374], ["O", 0.8604, 0.9846, 0.3706], ["Hf", 0.0988, 0.5676, 0.6118], ["O", 0.1611, 0.4369, 0.9575], ["O", 0.9579, 0.0829, 0.19], ["Si", 0.7838, 0.4285, 0.3973], ["O", 0.5085, 0.7856, 0.7515], ["O", 0.7239, 0.5275, 0.6793], ["O", 0.3863, 0.6995, 0.1507], ["Si", 0.1875, 0.3159, 0.623], ["O", 0.5858, 0.8892, 0.5805], ["O", 0.1037, 0.7606, 0.9059], ["Si", 0.2006, 0.7332, 0.4368], ["O", 0.6118, 0.3339, 0.6514]]}, "run_times": ["r²SCAN and HSE06 on the channel in our DFT code, 2 runs (3 to 12 atoms): 17 to 235 s each on 16 vCPUs (AMD EPYC, Intel Xeon).", "melt, quench and vibrations of the glass with PET-MAD, 6 runs (114 atoms): 2,569 to 2,647 s each on 4 vCPUs (AMD EPYC).", "r²SCAN relaxation of the glass in our DFT code, 6 runs (114 atoms): 123 to 323 s each on 16 vCPUs (AMD EPYC, Intel Xeon).", "levels of the glass in our DFT code, once with HSE06 and twice with dielectric-dependent PBE0, 6 runs (114 atoms): 223 to 369 s each on 16 vCPUs (AMD EPYC, Intel Xeon).", "melt and quench of the film with PET-MAD, 16 runs (168 atoms): 1,228 to 3,355 s each on 4 vCPUs (AMD EPYC, Intel Xeon).", "relaxation of the sheet on the film with PET-MAD and D3, 16 runs (204 atoms): 530 to 1,029 s each on 4 vCPUs (AMD EPYC, Intel Xeon).", "r²SCAN+rVV10 relaxation of the stack in our DFT code, 16 runs (204 atoms): 97 to 325 s each on 16 vCPUs (AMD EPYC, Intel Xeon)."]}